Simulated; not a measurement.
{"formula": "Ge4Te3S", "space_group": "P2/c", "property": "Bader charges", "method": {"name": "r²SCAN+rVV10, with Bader's analysis of the density", "program": "our DFT code", "known_error": "In our tests on over 100 crystals, our DFT code's and VASP's mean charges of an element differed by 0.01 e in the median, and by about 0.3 e at most, in perchlorates, where our DFT code's match a calculation with all the electrons."}, "notes": ["Sites are numbered by element in the order of the structure's list, and are given only where an element's atoms differ by 0.05 e or more.", "A Bader charge is not an oxidation state: in a salt it's usually smaller, and in an alloy it also counts how the atoms share the space.", "Our own script averages the atoms' charges, and gives any maximum of the density on a bond between two like atoms of a non-metal or metalloid to those atoms.", "The values leave out spin–orbit coupling."], "caution": "The crystal's structure or ground state is in some doubt; see the notes after the results.", "values": {"mean_charges_e": {"Ge": 0.53, "Te": -0.42, "S": -0.86}, "charges_of_unlike_sites_e": {"Ge1": 0.51, "Ge2": 0.56}, "mean_basin_volumes_Å3": {"Ge": 20.2, "Te": 33.0, "S": 26.0}}, "structure": {"cell": {"a": 7.114, "b": 8.612, "c": 7.163, "beta": 110.44}, "sites": [["Ge", "4g", 0.2469, 0.1478, 0.4915], ["Ge", "4g", 0.2774, 0.3375, 0.0244], ["Te", "2e", 0, 0.3674, 0.25], ["Te", "2e", 0, 0.8782, 0.25], ["Te", "2f", 0.5, 0.622, 0.25], ["S", "2f", 0.5, 0.1541, 0.25]], "relaxed_in": "r²SCAN+rVV10", "starting_structure": "a calculated one from the Alexandria database"}, "ground_state": {"method": "r²SCAN+rVV10", "program": "our DFT code", "energy_above_hull_meV_per_atom": 79, "magnetic_order": "none"}, "notes_on_the_results": {"notes": ["The remaining notes are on the crystal's structure and ground state.", "In r²SCAN+rVV10, a gap as narrow as this crystal's is often half the real one, or less."]}, "run_times": {"this_property": ["Our DFT code, r²SCAN+rVV10 single point with Bader charges (16 atoms, 120 k-points): 17 s on 16 vCPUs (AMD EPYC)."]}}